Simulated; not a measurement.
{"formula": "ZnCr2S4", "space_group": "Fd-3m", "property": "relaxed structure and ground state", "method": {"name": "SCAN", "program": "VASP 6.6.1", "in_general": "The crystal is relaxed with density functional theory in VASP, a plane-wave PAW code, using SCAN, a meta-GGA functional, with spin. DFT starts from a learned potential's guess (PET-MAD or PET-OMat) where that lies near the starting structure, and from the starting structure too where the guess goes far. A few collinear magnetic orders are tried wherever a moment survives, and the relaxation keeps the starting symmetry unless such an order lowers it. All this is at 0 K, for perfectly ordered crystals, without zero-point energy, spin–orbit coupling, a Hubbard U or long-range dispersion forces. VASP gives the energies, forces and stresses, and our own optimiser moves the atoms and the cell, with the stress corrected for the finite cutoff."}, "caution": "Some of these results are doubtful; see the notes after them.", "values": {"volume_Å3_per_atom": 17.75, "density_g_per_cm3": 3.98, "formation_energy_eV_per_atom": -1.089, "band_gap_eV": 0.97, "least_direct_gap_eV": 1.0, "magnetic_order": "ferromagnetic", "net_spin_moment_μB_per_formula_unit": 6.0, "largest_atomic_spin_moment_μB": 2.7}, "structure": {"origin_choice": 2, "cell": {"a": 9.98}, "sites": [["Zn", "8a", 0.125, 0.125, 0.125], ["Cr", "16d", 0.5, 0.5, 0.5], ["S", "32e", 0.2594, 0.2594, 0.2594]], "relaxed_in": "SCAN", "starting_structure": "a measured one from the Crystallography Open Database", "before_relaxation": {"space_group": "Fd-3m", "origin_choice": 2, "cell": {"a": 9.974}, "sites": [["Zn", "8a", 0.125, 0.125, 0.125], ["Cr", "16d", 0.5, 0.5, 0.5], ["S", "32e", 0.2596, 0.2596, 0.2596]]}}, "measured": ["Measured at an unlisted temperature: a = 9.974 Å (Wittlinger et al., Physics and Chemistry of Minerals, 1997; COD 9006521). The relaxed volume is 0.2% larger. In the measured cell, the relaxed fractional coordinates put every atom within 0.01 Å of its measured place."], "notes_on_the_results": {"notes": ["Relaxed ZnCr₂S₄: space group Fd-3m, 14 atoms in the primitive cell, 17.75 Å³ per atom, 3.98 g/cm³", "Neighbours: Zn has 4 S at 2.32 Å [ZnS₄ tetrahedron]. Cr has 6 S at 2.41 Å [CrS₆ octahedron, angles 85 to 95°]. S has 1 Zn at 2.32 Å and 3 Cr at 2.41 Å. The shortest Cr–Cr distance is 3.53 Å.", "Formation energy: −1.089 eV per atom, from hcp Zn (space group P6_3/mmc), antiferromagnetic bcc Cr (space group Im-3m) and orthorhombic S₈ (space group Fddd).", "Magnetism: undecided, since the lowest states are too close to rank with confidence. One has opposed spins and no net moment, and the results here are for another, which is ferromagnetic, with a net moment of 6.00 μB per formula unit (μ₀M = 0.563 T). The moments within atomic spheres, whose radii are about 0.4 of each atom's shortest bond and so grow with it, are Cr 2.70 μB.", "No state is clearly lower than this one, of those found from seven collinear starts. On the structure relaxed from parallel spins, rougher runs with fewer k-points give the states these energies in meV per Cr, by the share of Cr–Cr pairs that are opposed: parallel, 0; 1/3 at 3.53 Å and 2/3 at 7.06 Å, +0.2; half at 3.53 Å and 2/3 at 7.06 Å, +5.5; 2/3 at 3.53 Å and 2/3 at 7.06 Å, +11.0. With each relaxed and with the full k-points, the best other state lies 1.5 meV per Cr lower. That is within these runs' error, and here parallel spins are shown. The gap depends on the order: in SCAN and on the same k-points, the other state, with opposed spins and no net moment, has a gap that is 0.63 eV wider. In the rougher runs, an opposed order at +5.5 meV per Cr has a gap in SCAN that is 0.77 eV wider than parallel spins'. The list leaves out further states, from +13.0 up.", "Band gap (SCAN): 0.97 eV, from the top of the valence bands at a point near k = (0.25, 0.25, 0) in the majority spin to the bottom of the conduction bands at Γ in the other. At their nearest, the two edges' k-points lie 0.22 Å⁻¹ apart. The least direct gap within one spin is 1.00 eV, at Γ. Here k is in the reciprocal axes of the conventional cell."]}, "run_times": {"this_calculation": ["VASP, SCAN single point, 5 runs (14 atoms, light settings): from 4.8 min (4×4×4 k-mesh) to 11 min (4×4×4 k-mesh, spin-polarised) on 4 vCPUs (AMD EPYC), summing to 39 min.", "VASP, SCAN single point, 7 runs (spin-polarised): from 5.3 min (14 atoms, 5×5×5 k-mesh) to 15 min (28 atoms, 54 k-points) on 16 vCPUs (Intel Xeon), summing to 64 min.", "The learned potential PET-OMat, finite-difference Hessian to precondition DFT's relaxation, 2 runs: 10 s (28 atoms) and 13 s (14 atoms) on 4 vCPUs.", "VASP, SCAN relaxation, 2 runs (spin-polarised): 11 min (14 atoms, 4×4×4 k-mesh, 3 steps) and 37 min (28 atoms, 18 k-points, 4 steps) on 16 vCPUs (Intel Xeon).", "VASP, SCAN single point with band energies (14 atoms, 108 k-points, bands at 39 k-points, spin-polarised): 13 min on 16 vCPUs (AMD EPYC).", "Together these used 36 vCPU-hours."]}}